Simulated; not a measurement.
{"material": "amorphous SiO₂/largely crystalline HfO₂ with an oxide layer of Pm", "family": "dipole layers between amorphous silica and largely crystalline hafnia", "design": {"dopant": "Pm", "codopant": null, "share": 50}, "added_cations_1e14_per_cm2": {"Pm": 7.26}, "method": "Learned potentials made this structure. NEP89 quenched the two films, and PET-MAD relaxed them, and then, with every mass set to 25 u, melted the middle of the stack at 5000 K, held it at 3200 K for 4.5 ps, cooled it to 1400 K in 9 ps and then to 100 K, and relaxed it. r²SCAN in our DFT code at 500 eV (PAW, Γ point, dipole correction) then relaxed it for up to 12 steps, towards 0.12 eV/Å. Atoms tagged 0 stayed where the potentials put them, and those tagged 2 moved as one body. The undoped stacks' and crystalline oxides' values were calculated beforehand in our DFT code, with the same PAW files. A threshold shift is the vacuum step of a blank, which is the same stack with a layer of HfO₂, less this stack's. The learned potential is poor for open 4f shells, so it melted La in place of Pm, and only the DFT relaxation tells the two apart. There Pm is trivalent, with its 4f electrons held in the core, so their levels are left out of the gap.", "check_against_measurements": "This method missed its check: for six elements, differences between mean shifts were 0.32 V off, where 0.25 was allowed and predicting no change gives 0.44. That supports a large change's direction, and not its size. The other quantities are unchecked. No measured shift was compared for Pm.", "limits": "There is no silicon channel, gate metal or fixed charge, and the layer was put at the interface by hand. The potentials have no explicit long-range electrostatics. PET-MAD's energies favour large dipoles more than r²SCAN's do, so it probably exaggerates differences between layers. The slab's free faces can set its gap. The melt's height is fixed by an assumed volume for each oxide, which the added thickness mostly repeats.", "note": "This is one small glass. Its step scatters from glass to glass by 0.6 to 1.2 V, depending on the layer, so only the mean of many is a prediction. A state's shares are as our DFT code divides it among the atoms, and another division would give other shares.", "caution": "Some of these results are doubtful; see the notes after them.", "zero_of_the_shifts": "The blank only adds HfO₂ to HfO₂, which should shift nothing, yet its vacuum step lies 0.26 ± 0.05 V from that of the stack with no layer, for an unknown cause. So the zero of these shifts is unsure by about that much, and those from the blank were mostly more negative than the measured ones.", "threshold_shift_of_all_cells_V": {"mean": -0.532, "standard_error": 0.08, "cells": 127, "mean_from_the_stack_with_no_layer": -0.267}, "r2SCAN": {"vacuum_step_hafnia_less_silica_eV": -1.389, "slab_gap_eV": 3.681, "highest_filled_state_shares": {"O": 0.95, "Si": 0.01, "Hf": 0.02, "Pm": 0.02}, "lowest_empty_state_shares": {"O": 0.39, "Si": 0.0, "Hf": 0.61, "Pm": 0.0}, "threshold_shift_V": 0.335, "largest_force_left_eV_per_angstrom": 0.089, "dopants": {"Pm": {"effective_coordination_number": 5.4, "oxygen_bond_angstrom": 2.348, "share_of_its_oxygens_on_Si": 0.34, "share_of_its_oxygens_on_Hf": 0.66}}, "Si_O_Si_bridges": 43, "oxygens_on_one_Si": 10, "O_O_bonds": 0}, "structure_from_the_learned_potentials": {"cell_angstrom": [10.5, 10.5, 30.0], "elements": "O Si O O O Si Si Si Si O O Si O O Si O O Si O O O Si O O O O O Si Si Si O O O O O Si O Si O Si O O O Si Si O O O Si Si O O Si O Si O O O O O O Si O O Si O O O O O O Si Hf O O Hf O Hf O Hf O O Hf O Hf O O O O O Hf Hf Hf O O Hf O O O Hf O Hf O Hf O O O O Hf Hf Hf Hf O Hf O O O Hf O O O O O Hf O Hf O O O O Hf O O O O Hf O O O O O Hf O O O Pm Pm Pm O O O O Pm O O Pm Pm Pm O Pm O O O O", "tags": "00010110100001111010110111100011010001011100000110011110100001100101011122221121112222111111222122112222111122111222211221212211111221112122221111111111111111111111", "positions_angstrom": [[9.705, 2.914, 5.569], [5.353, 4.503, 6.98], [2.316, 9.972, 6.094], [6.142, 3.572, 10.895], [0.91, 6.389, 7.91], [7.704, 2.538, 17.173], [5.638, 9.049, 11.158], [0.956, 6.766, 6.311], [1.277, 6.99, 11.922], [6.154, 0.969, 8.176], [7.594, 1.298, 6.007], [10.492, 2.656, 8.72], [0.578, 3.699, 7.624], [6.514, 8.539, 9.891], [4.839, 2.573, 11.262], [1.368, 7.18, 10.31], [2.362, 10.117, 10.489], [9.18, 1.547, 6.346], [5.348, 10.483, 10.556], [6.654, 5.392, 6.601], [1.298, 0.415, 16.791], [2.97, 9.375, 11.816], [1.204, 1.643, 9.098], [3.47, 10.188, 13.086], [7.944, 7.125, 13.68], [5.455, 1.788, 12.497], [8.945, 4.076, 12.502], [7.882, 5.614, 7.606], [3.874, 9.891, 6.631], [2.011, 6.292, 9.096], [10.362, 6.966, 12.701], [6.411, 6.082, 10.38], [5.508, 2.968, 6.463], [2.124, 5.656, 12.328], [10.183, 0.298, 5.996], [0.75, 9.684, 6.559], [4.953, 0.424, 5.928], [7.449, 7.262, 9.831], [9.308, 1.839, 7.944], [2.228, 4.291, 11.397], [10.324, 10.327, 10.541], [1.012, 3.337, 11.887], [0.666, 5.363, 5.487], [6.073, 1.426, 6.61], [3.725, 6.947, 6.793], [9.153, 5.271, 6.762], [5.13, 4.514, 8.601], [2.173, 4.828, 9.836], [9.887, 3.127, 11.657], [10.303, 4.247, 6.303], [4.221, 5.457, 6.336], [9.814, 3.278, 10.032], [1.089, 0.057, 9.555], [9.078, 9.357, 12.627], [6.32, 4.601, 9.695], [3.804, 10.355, 8.195], [0.722, 0.251, 13.127], [2.442, 7.147, 5.857], [4.506, 8.368, 6.556], [0.769, 9.697, 8.193], [0.193, 8.203, 6.094], [8.904, 7.727, 12.534], [9.288, 1.611, 12.097], [7.91, 7.113, 8.257], [4.909, 0.551, 9.144], [1.923, 8.329, 12.512], [7.689, 4.542, 8.827], [4.334, 1.957, 9.825], [3.37, 6.848, 8.389], [4.155, 8.323, 11.26], [8.575, 7.349, 10.965], [10.019, 0.116, 12.121], [0.889, 6.58, 24.074], [0.881, 2.578, 22.506], [0.889, 5.103, 22.69], [4.387, 1.326, 24.086], [2.32, 6.626, 20.353], [3.806, 7.353, 16.524], [2.639, 5.429, 24.506], [0.823, 2.526, 20.329], [3.998, 8.367, 18.438], [8.068, 8.796, 18.607], [6.137, 3.989, 22.98], [6.139, 0.178, 24.513], [0.886, 1.323, 24.086], [7.885, 10.356, 22.692], [6.106, 8.62, 20.483], [5.478, 1.993, 15.244], [5.014, 7.56, 14.899], [9.577, 3.801, 20.853], [5.934, 4.837, 18.789], [6.315, 10.032, 18.459], [7.888, 6.579, 24.077], [4.384, 7.827, 22.498], [0.887, 10.358, 22.684], [2.729, 4.99, 19.219], [2.636, 2.62, 24.46], [7.882, 2.579, 22.5], [9.929, 6.668, 20.002], [4.9, 3.814, 15.827], [6.14, 7.869, 24.454], [7.887, 1.328, 24.084], [4.388, 10.354, 22.697], [2.637, 3.987, 22.984], [2.487, 6.0, 17.53], [9.655, 8.923, 16.024], [9.725, 1.306, 19.983], [2.184, 7.166, 15.276], [6.137, 9.241, 22.982], [9.636, 9.244, 22.97], [7.99, 2.294, 20.409], [9.514, 5.045, 18.888], [5.287, 5.78, 17.041], [4.388, 6.574, 24.081], [2.631, 7.872, 24.451], [9.63, 2.623, 24.462], [7.883, 7.829, 22.491], [0.906, 8.065, 20.37], [2.693, 9.128, 20.889], [9.638, 5.434, 24.504], [4.387, 5.103, 22.691], [9.575, 5.758, 17.088], [9.638, 7.874, 24.441], [4.165, 7.775, 20.339], [4.384, 2.575, 22.501], [2.636, 9.24, 22.976], [4.551, 0.492, 18.361], [0.853, 4.036, 18.859], [2.551, 3.665, 20.876], [9.609, 9.023, 20.889], [8.085, 7.757, 20.285], [9.639, 0.179, 24.502], [6.138, 5.428, 24.505], [7.574, 6.005, 19.248], [4.644, 5.905, 19.861], [2.688, 10.192, 18.018], [2.633, 0.177, 24.505], [6.624, 0.888, 20.129], [7.887, 5.106, 22.689], [0.89, 7.828, 22.488], [6.134, 2.62, 24.455], [9.636, 3.991, 22.985], [6.323, 9.243, 16.63], [4.136, 3.698, 18.592], [2.098, 1.229, 19.47], [4.377, 1.969, 20.177], [9.84, 10.407, 17.857], [7.315, 2.775, 13.626], [5.946, 4.587, 14.318], [3.02, 4.073, 15.462], [1.128, 9.001, 18.649], [6.324, 3.644, 20.571], [7.942, 7.55, 16.217], [8.464, 2.672, 15.792], [6.314, 3.363, 17.34], [5.149, 10.233, 14.641], [5.618, 6.526, 13.124], [1.183, 5.243, 15.725], [7.586, 0.982, 17.665], [1.274, 9.394, 14.864], [6.233, 8.923, 12.618], [8.403, 3.281, 18.532], [3.362, 9.411, 16.186], [3.654, 3.628, 11.709]]}, "structure_after_r2SCAN": {"cell_angstrom": [10.5, 10.5, 30.0], "elements": "O Si O O O Si Si Si Si O O Si O O Si O O Si O O O Si O O O O O Si Si Si O O O O O Si O Si O Si O O O Si Si O O O Si Si O O Si O Si O O O O O O Si O O Si O O O O O O Si Hf O O Hf O Hf O Hf O O Hf O Hf O O O O O Hf Hf Hf O O Hf O O O Hf O Hf O Hf O O O O Hf Hf Hf Hf O Hf O O O Hf O O O O O Hf O Hf O O O O Hf O O O O Hf O O O O O Hf O O O Pm Pm Pm O O O O Pm O O Pm Pm Pm O Pm O O O O", "tags": "00010110100001111010110111100011010001011100000110011110100001100101011122221121112222111111222122112222111122111222211221212211111221112122221111111111111111111111", "positions_angstrom": [[9.705, 2.914, 5.569], [5.353, 4.503, 6.98], [2.316, 9.972, 6.094], [6.091, 3.588, 10.901], [0.91, 6.389, 7.91], [8.033, 2.636, 16.733], [5.6, 8.99, 11.017], [0.956, 6.766, 6.311], [1.292, 7.059, 11.879], [6.154, 0.969, 8.176], [7.594, 1.298, 6.007], [10.492, 2.656, 8.72], [0.578, 3.699, 7.624], [6.346, 8.461, 9.681], [4.799, 2.562, 11.252], [1.379, 7.214, 10.274], [2.372, 10.138, 10.414], [9.18, 1.547, 6.346], [5.372, 10.47, 10.531], [6.654, 5.392, 6.601], [1.581, 0.714, 16.507], [2.977, 9.403, 11.728], [1.204, 1.643, 9.098], [3.509, 10.235, 12.963], [8.076, 7.26, 13.664], [5.477, 1.727, 12.423], [8.805, 4.21, 12.327], [7.882, 5.614, 7.606], [3.874, 9.891, 6.631], [2.011, 6.292, 9.096], [10.354, 7.007, 12.59], [6.46, 6.076, 10.42], [5.508, 2.968, 6.463], [2.12, 5.721, 12.342], [10.183, 0.298, 5.996], [0.75, 9.684, 6.559], [4.953, 0.424, 5.928], [7.419, 7.302, 9.795], [9.308, 1.839, 7.944], [2.206, 4.326, 11.426], [10.29, 10.397, 10.498], [0.931, 3.465, 11.926], [0.666, 5.363, 5.487], [6.073, 1.426, 6.61], [3.725, 6.947, 6.793], [9.153, 5.271, 6.762], [5.13, 4.514, 8.601], [2.177, 4.847, 9.86], [9.828, 3.241, 11.615], [10.303, 4.247, 6.303], [4.221, 5.457, 6.336], [9.829, 3.343, 9.993], [1.075, 0.07, 9.535], [9.152, 9.487, 12.618], [6.321, 4.604, 9.699], [3.804, 10.355, 8.195], [0.817, 0.456, 12.965], [2.442, 7.147, 5.857], [4.506, 8.368, 6.556], [0.769, 9.697, 8.193], [0.193, 8.203, 6.094], [8.965, 7.882, 12.466], [9.248, 1.72, 12.054], [7.91, 7.113, 8.257], [4.909, 0.551, 9.144], [1.86, 8.445, 12.426], [7.689, 4.542, 8.827], [4.315, 1.948, 9.813], [3.37, 6.848, 8.389], [4.117, 8.311, 11.189], [8.524, 7.532, 10.924], [10.049, 0.257, 12.074], [1.27, 6.736, 23.529], [1.262, 2.734, 21.961], [1.27, 5.26, 22.145], [4.768, 1.482, 23.541], [2.694, 6.766, 19.841], [4.066, 7.606, 16.14], [3.02, 5.586, 23.961], [1.19, 2.702, 19.832], [4.494, 8.632, 18.017], [8.426, 8.972, 18.143], [6.518, 4.146, 22.435], [6.52, 0.334, 23.968], [1.266, 1.479, 23.541], [8.266, 10.513, 22.147], [6.49, 8.744, 19.993], [5.554, 1.976, 15.069], [5.128, 7.771, 14.497], [9.928, 3.96, 20.319], [6.32, 5.086, 18.216], [6.552, 10.132, 18.072], [8.269, 6.735, 23.532], [4.765, 7.983, 21.954], [1.268, 10.514, 22.14], [3.093, 5.138, 18.693], [3.017, 2.776, 23.915], [8.263, 2.736, 21.955], [10.299, 6.808, 19.485], [4.937, 3.743, 15.629], [6.521, 8.025, 23.909], [8.268, 1.484, 23.539], [4.769, 10.51, 22.152], [3.018, 4.144, 22.439], [2.792, 6.213, 17.081], [10.006, 9.159, 15.684], [10.111, 1.467, 19.487], [2.389, 7.507, 14.952], [6.518, 9.397, 22.437], [10.017, 9.4, 22.425], [8.312, 2.394, 19.842], [9.904, 5.173, 18.365], [5.578, 6.061, 16.632], [4.769, 6.73, 23.536], [3.012, 8.028, 23.906], [10.011, 2.78, 23.917], [8.264, 7.985, 21.946], [1.276, 8.194, 19.845], [3.064, 9.266, 20.348], [10.019, 5.591, 23.959], [4.768, 5.259, 22.146], [9.982, 5.921, 16.568], [10.019, 8.031, 23.896], [4.53, 7.879, 19.855], [4.765, 2.732, 21.956], [3.017, 9.396, 22.431], [4.899, 0.744, 17.942], [1.233, 4.194, 18.362], [2.961, 3.838, 20.344], [9.992, 9.178, 20.345], [8.479, 7.895, 19.783], [10.02, 0.336, 23.957], [6.518, 5.584, 23.96], [7.969, 6.206, 18.644], [4.994, 6.0, 19.383], [3.005, 10.465, 17.667], [3.014, 0.334, 23.96], [6.867, 1.034, 19.798], [8.268, 5.263, 22.144], [1.27, 7.985, 21.943], [6.515, 2.777, 23.91], [10.016, 4.148, 22.44], [6.656, 9.427, 16.214], [4.474, 3.85, 17.918], [2.543, 1.428, 19.114], [4.786, 2.253, 19.64], [10.15, 10.552, 17.489], [7.299, 2.826, 13.415], [6.008, 4.565, 14.108], [3.108, 4.117, 15.138], [1.47, 9.166, 18.15], [6.703, 3.8, 19.981], [8.354, 7.79, 15.986], [8.647, 2.564, 15.284], [6.721, 3.576, 16.861], [5.344, 10.28, 14.291], [5.987, 6.515, 13.027], [1.476, 5.562, 15.274], [7.93, 1.161, 17.449], [1.584, 9.697, 14.648], [6.375, 8.879, 12.381], [8.86, 3.42, 17.974], [3.656, 9.684, 15.841], [3.593, 3.58, 11.72]]}, "notes_on_the_results": {"known_limit": "Where our DFT code holds a lanthanide's 4f shell in the core, it uses pslibrary's PAW files with an added f projector. That projector was set by agreement with VASP, so a repeat in VASP isn't wholly independent. "}, "run_times": ["melt and quench of 2 cells with the learned potential PET-MAD, 64 runs (164 atoms): 2,072 to 5,028 s each on 4 vCPUs (AMD EPYC, Intel Xeon).", "r²SCAN relaxation in our DFT code, 128 runs (164 atoms): 156 to 1,005 s each on 16 vCPUs (AMD EPYC, Intel Xeon).", "HSE06 single point in our DFT code, 4 runs (164 atoms): 430 to 716 s each on 16 vCPUs (AMD EPYC, Intel Xeon)."]}